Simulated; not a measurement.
{"formula": "Pb4Ga4GeS12", "space_group": "P-42_1c", "property": "an insulator's quasiparticle gap, as photoemission measures it", "method": {"name": "G₀W₀, starting from the crystal as relaxed in r²SCAN", "program": "dft", "settings": {"start": "HSE06"}, "as_run": ["G₀W₀ from HSE06, by the DFT code, on the structure that r²SCAN relaxed in the DFT code, with the screening's full dependence on frequency and without spin–orbit coupling or phonons."], "by_quantity": ["band gap, least direct gap: G₀W₀ from HSE06"], "in_general": "One step of many-body perturbation theory corrects a starting functional's band edges for screened exchange and correlation. Excitons, phonons and spin–orbit coupling, which usually lower absorption edges, are left out. Started from r²SCAN it averaged 0.1 eV above 24 simple solids' measured gaps, and started from HSE06 0.3, scattering by 0.2. From r²SCAN, shallow filled d levels left gaps too narrow, by 1.4 eV in CuCl and 0.5 in ZnO, probably partly because our basis is incomplete. The DFT code calculates the quasiparticle levels. Our own scripts extrapolate them in plane waves and k-points, interpolate the corrections onto the crystal's denser bands, and for heavy atoms may estimate spin–orbit coupling from its effect in r²SCAN."}, "notes": ["G₀W₀ from HSE06, by the DFT code, on the structure that r²SCAN relaxed in the DFT code, with the screening's full dependence on frequency and without spin–orbit coupling or phonons."], "values": {"band_gap_by_G₀W₀_from_HSE06_in_eV": 3.6, "least_direct_gap_by_G₀W₀_from_HSE06_in_eV": 3.73, "excess_of_the_least_direct_gap_over_the_band_gap_by_G₀W₀_from_HSE06_in_eV": 0.13}, "structure": {"cell": {"a": 12.782, "c": 6.21}, "sites": [["Pb", "8e", 0.0079, 0.3166, 0.4057], ["Ga", "8e", 0.148, 0.764, 0.957], ["Ge", "2a", 0, 0, 0], ["S", "8e", 0.019, 0.6406, 0.9652], ["S", "8e", 0.0923, 0.0966, 0.2294], ["S", "8e", 0.1898, 0.7943, 0.3092]], "relaxed_in": "r²SCAN", "starting_structure": "a measured one from the Crystallography Open Database"}, "notes_on_the_results": {"notes": ["Band gap by G₀W₀: 3.60 eV, indirect, from M to A. The least direct gap is 3.73 eV, at A.", "In HSE06, G₀W₀'s two edge states lie 3.13 eV apart. With bare exact exchange in place of HSE06's exchange and correlation they would lie 8.6 eV apart, so screening takes back 5.0 eV. The quasiparticles' weights Z are 0.78 at the top and 0.82 at the bottom.", "Convergence: 8 k-points, with the screening and the empty bands cut off at 100 eV, give an unconverged 3.47 eV. Extrapolating the mesh, from 4 and 8 points, changes that by 0.00 eV. Extrapolating the basis, by runs with harder PAW files and cutoffs of up to 260 eV on a coarser mesh, from r²SCAN, and by a remainder that is fitted to higher cutoffs in small cells, changes it by +0.13 eV. The numerical error is about ±0.06 eV, mostly from the basis.", "Spin–orbit coupling narrows r²SCAN's gap by 0.31 eV."], "on_the_method": {"caveats": ["The numerical error is about ±0.06 eV, mostly from the basis."], "uncertainty_of_the_calculation": {"band gap": "0.06 eV"}}}, "run_times": {"this_calculation": ["G₀W₀@HSE06 quasiparticle energies with their ground state, 2 runs (42 atoms, 2,498 bands, 100 eV screening cutoff): 3.0 min (4 k-points) and 5.2 min (8 k-points) on 60 vCPUs (AMD EPYC).", "G₀W₀@r²SCAN quasiparticle energies with their ground state, 2 runs (42 atoms, 2 k-points): 42 s (2,498 bands, 100 eV screening cutoff) and 2.0 min (2,737 bands, 105 eV screening cutoff) on 16 vCPUs (AMD EPYC).", "G₀W₀@r²SCAN quasiparticle energies with their ground state, 2 runs (42 atoms, 2 k-points): 4.9 min (5,140 bands, 165 eV screening cutoff) and 24 min (9,916 bands, 260 eV screening cutoff) on 60 vCPUs (AMD EPYC).", "r²SCAN single point with band energies, 2 runs (42 atoms, 12 k-points): 27 s (bands at 2 k-points) and 29 s (bands at 1 k-point) on 4 vCPUs (AMD EPYC).", "r²SCAN+SOC single point with band energies (42 atoms, 12 k-points, with a search for the band edges over many further k-points): 4.3 min on 16 vCPUs (AMD EPYC).", "Together these used 39 vCPU-hours."]}}